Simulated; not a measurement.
{"formula": "Ru2Ir", "space_group": "Cmcm", "property": "optical response and colour of a metal", "method": {"name": "r²SCAN", "program": "dft", "known_error": "In our tests on 21 metals, its reflectance near 633 nm missed the measured one by 4 percentage points in the median, but by 19 to 28 in copper, TiN and AuAl₂, and in an earlier test by 38 in VN."}, "notes": ["The spectrum is that of independent particles, without local fields or spin–orbit coupling. The free electrons' damping isn't calculated, but taken as 0.1 eV. The transitions between bands are smeared by 0.1 eV, and their lifetimes, which would smooth peaks and dips, are left out.", "A reflectance is a flat surface's at normal incidence, and the colour is that of its mirror reflection in daylight. They and ε are means over polarisations. The film is free-standing and has that mean ε, and the sunlight is AM1.5G. The sphere is far smaller than the wavelength, and a value for a range is a mean over photon energy. The dip is the lowest clear local minimum from 390 to 750 nm, and its place is only rough.", "The lowest plasmon is taken as the first energy at which ε₁ rises through zero with an ε₂ under 2, or under 5 if that zero is sharp. The strongest peak of energy loss can lie far higher. Over 8 eV ε₁ often grazes zero, so the plasmon can be many eV wide, and another zero could have counted. Its energy hasn't been tested against measurement."], "structure": {"cell": {"a": 2.714, "b": 14.119, "c": 4.296}, "sites": [["Ru", "4c", 0, 0.0563, 0.25], ["Ru", "4c", 0, 0.7217, 0.25], ["Ir", "4c", 0, 0.3886, 0.25]], "relaxed_in": "r²SCAN", "starting_structure": "a calculated one from the Alexandria database"}, "values": {"unscreened_plasma_energy_of_free_electrons_eV": 7.97, "least_unscreened_plasma_energy_over_polarisations_eV": 6.89, "polarisation_of_plasmon_and_onset": "along c", "lowest_plasmon_eV": 10.1, "interband_onset_eV": null, "reflectance_percent": {"450 nm": 73, "550 nm": 69, "633 nm": 65, "650 nm": 64}, "permittivity_at_633_nm": {"ε1": 7.5, "ε2": 45}, "dip_in_reflectance": {"wavelength_nm": 670, "reflectance_percent": 64}, "interband_ε2": {"0.5 eV": 73, "0.75 eV": 51, "1 eV": 41, "1.25 eV": 36, "1.5 eV": 40, "2 eV": 46, "3 eV": 31, "5 eV": 8.6}, "colour_CIELAB": {"L*": 86, "a*": -2, "b*": -3, "C*": 4}, "sunlight_absorbed_by_an_opaque_piece_percent": 28, "daylight_through_a_10_nm_film_percent": 6, "width_of_hyperbolic_range_eV": 0.0, "absorption_of_a_small_sphere_in_water_um2_per_um3": {"400 to 700 nm": 5.6, "700 to 1350 nm": 3.1}, "mean_interband_ε2_from_800_to_2500_nm": 45}, "ground_state": {"method": "r²SCAN", "program": "dft", "energy_above_hull_meV_per_atom": 0, "magnetic_order": "none"}, "notes_on_the_results": {"notes": ["The free electrons' plasma energy is 7.97 eV (8.1 along a, 6.9 along b and 8.8 along c). The plasmon is given for light polarised along c, where the crystal conducts best. With the transitions between bands, the lowest plasmon lies at 10.10 eV, where that polarisation's ε₁ rises through zero and ε₂, with the free electrons' part, is 1.7.", "Up to 8 eV, the mean ε₂ of the transitions between bands has a local peak of 56 at 2.3 eV. For light polarised along c, the ε₂ of the transitions between bands is already over 1 at 0.3 eV, the lowest energy that is looked at, so no onset is given. A clear window, in which it stays under 1 just above the plasmon, is looked for only where the plasmon lies under 5 eV.", "At 633 nm, by axis, ε is 19 + 44i along a, 16 + 45i along b and −12 + 45i along c. Depending on the polarisation, it reflects 62% along a, 62% along b and 70% along c, a contrast of 8 points.", "The absorption of a small sphere of it in water has no strong, clear peak between 0.5 and 5 eV, but rises to 34 μm² per μm³ by 5 eV. The sphere's plasmon needs ε₁ near −3.5 and a small ε₂.", "From 1.30 eV to 2.37 eV, ε₁ is negative for one polarisation and positive for another. But to count as hyperbolic it has to be larger in size than ε₂ in both, and no such range is 0.05 eV wide. Within that stretch it comes nearest at 1.81 eV, where ε is 13 + 38i along a, 12 + 39i along b and −15 + 45i along c."]}, "run_times": {"this_property": ["r²SCAN single point with independent-particle optics (6 atoms, 864 k-points, 432-point k-mesh for the optics, 109 bands, k·p interpolation between the k-points): 2.2 min on 4 vCPUs (AMD EPYC)."]}}